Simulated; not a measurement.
{"formula": "SnSe2", "space_group": "P-3m1", "property": "point defect", "of": {"defect": "Al on Sn's site"}, "method": {"name": "HSE06 supercell at one k-point, with the atoms held where r²SCAN+rVV10 left them after a search in PBEsol, and corrected for its size", "program": "VASP 6.6.1, with our DFT code for the band gap and the permittivities, and pydefect 0.10.1 for the correction", "known_error": "Only two deep acceptors' levels were checked, which were 0.06 and 0.13 eV deeper than measured; it binds localised holes less deeply than our study in r²SCAN, by up to 2 eV in the widest gaps."}, "notes": ["Charges from +1 to −1 were calculated, in a supercell of 54 atoms whose images lie 11.5 Å apart. There, at one mean-value k-point, away from Γ, VASP relaxed eight defect structures with PBEsol, and then, with r²SCAN+rVV10, the best at each charge that the defect held. A relaxation stops, often at its first step in the second functional, once it is predicted to gain under 4 meV more in the first or 8 meV in the second, and that gain is counted. One that runs out of steps may have up to 50 meV left. The size correction (after Kumagai and Oba) uses a static permittivity of 8 to 21 by axis.", "This Al has no valence electron left to give once the defect's charge is −1, so at +1 the further holes are on the host's atoms, some of which may have formed a new bond. Only the nearest neighbours are listed, so longer bonds may be left out."], "caution": "The crystal's structure or ground state is in some doubt; see the notes after the results.", "structure": {"cell": {"a": 3.825, "c": 6.232}, "sites": [["Sn", "1a", 0, 0, 0], ["Se", "2d", "1/3", "2/3", 0.2529]], "relaxed_in": "r²SCAN+rVV10", "starting_structure": "a measured one from the Crystallography Open Database"}, "values": {"host_band_gap_eV": 1.3, "stable_charges": [1, -1], "transition_levels": [{"charges": "+1/-1", "above_valence_band_eV": 0.49, "below_conduction_band_eV": 0.81}]}, "ground_state": {"method": "r²SCAN+rVV10", "program": "our DFT code", "energy_above_hull_meV_per_atom": 0, "magnetic_order": "none"}, "notes_on_the_results": {"notes": ["VASP then ran HSE06 on four of the defect's structures and on the perfect cell, with the atoms held. Those are the states that were stable in r²SCAN or might become so, and the hybrid hasn't tested any other charge. The valence-band top is the perfect cell's highest level, moved by r²SCAN's step from its k-point to the true top, and the gap of 1.3 eV is HSE06's by our DFT code. These values leave out spin–orbit coupling, which narrows the ground state's gap by 0.03 eV.", "As the Fermi level rises through the gap, the defect's charge goes from +1 to −1. (+1/−1) lies 0.49 eV above the valence-band top and 0.81 eV below the conduction-band bottom. It takes more than one electron at once (negative U), and there the charge 0 lies 0.23 eV higher.", "Counting from the valence-band top, the study from r²SCAN+rVV10's energies, in the same gap, has (+1/0) unsettled at 0.38 eV; (0/−1) at 0.38 eV. That study's energy at a charge of 0 isn't plain r²SCAN's, whose self-interaction tends to spread a carrier. The trapped hole's energy is taken from its orbital, as calculated in the same structure without that carrier.", "At a charge of −1, it has 6 Se at 2.59 to 2.63 Å, where Sn had 6 Se at 2.71 Å. At a charge of +1, it has 6 Se at 2.51 to 2.63 Å, where Sn had 6 Se at 2.71 Å, and 2 Se atoms have moved 0.7 to 0.8 Å off their sites.", "With self-interaction taken out, the study in r²SCAN traps a hole 0.38 eV from the valence-band top, at a charge of 0. Methods can differ by half an eV or more on such a carrier, even on one structure.", "The remaining notes are on the crystal's structure and ground state.", "At its size, the gap in r²SCAN+rVV10 is typically 20 to 40% too narrow, by our tests, and can be under half the real one."]}, "run_times": {"this_property": ["Our DFT code, r²SCAN single point, 2 runs (3 atoms): 4 s (144 k-points) and 5 s (576 k-points) on 4 vCPUs (AMD EPYC).", "Our DFT code, r²SCAN single point with band energies, 4 runs (3 atoms): from 4 s (320 k-points, bands at 36 k-points) to 6 s (320 k-points, bands at 192 k-points) on 4 vCPUs (AMD EPYC), summing to 19 s.", "Our DFT code, HSE06 single point with band energies (3 atoms, 240 k-points, bands at 5 k-points): 42 s on 16 vCPUs (AMD EPYC).", "Our DFT code, r²SCAN DFPT Γ-point phonons, permittivity and Born charges with their ground state (3 atoms, 320 k-points, 320-point k-mesh for the density and further k-points of its own for the field's response): 48 s on 4 vCPUs (AMD EPYC).", "pydefect, finite-size charge corrections, 15 runs: 2 to 3 s each on 4 vCPUs (AMD EPYC), summing to 36 s.", "Its runs, timed or not, include those on the perfect crystal, and the semilocal search for the defect's structures."]}}